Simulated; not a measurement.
{"formula": "CeHf3O8", "space_group": "P1", "property": "point defect", "of": {"defect": "O vacancy", "site": ["O", "1a", 0.244, 0.7559, 0.74]}, "method": {"name": "r²SCAN supercell at one k-point, searched from several starting structures in PBEsol, corrected for its size, and set against HSE06's band edges", "program": "VASP 6.6.1, with our DFT code for the band edges and the permittivity, and pydefect 0.10.1 for the correction", "known_error": "Seven anion vacancies' levels were 0.6 eV from measured ones on average; formation energies were 0.5 eV off for Schottky and Frenkel pairs, nearly all in halides, and a like calculation of neutral oxygen vacancies was 0.8 eV off."}, "notes": ["The band edges are HSE06's, by our DFT code, 3.7 eV apart. Aligned by the mean electrostatic potential, HSE06's valence-band top lies 0.66 eV below r²SCAN's, and its conduction-band bottom 0.85 eV above r²SCAN's, whose gap is 2.15 eV with the supercell's settings. These values leave out spin–orbit coupling, which narrows the ground state's gap by 0.12 eV. Unless it is said below, a deep level stays put while those edges move, so its depth changes by that edge's shift.", "The remaining notes are on the crystal's structure and ground state.", "The gap in r²SCAN is typically 20 to 30% too narrow, by our tests.", "With spin–orbit coupling a gap in r²SCAN is usually too narrow, so it needn't be nearer the real one than the gap without."], "caution": "Some of these results are doubtful; see the notes after them.", "structure": {"cell": {"a": 5.154, "b": 5.175, "c": 5.311, "alpha": 91.42, "beta": 90.39, "gamma": 91.58}, "sites": [["Ce", "1a", 0, 0, 0], ["Hf", "1a", 0.0246, 0.5139, 0.4563], ["Hf", "1a", 0.4815, 0.5132, 0.9538], ["Hf", "1a", 0.4838, 0.0194, 0.513], ["O", "1a", 0.2192, 0.2694, 0.705], ["O", "1a", 0.244, 0.7559, 0.74], ["O", "1a", 0.2951, 0.7592, 0.2535], ["O", "1a", 0.2996, 0.2706, 0.2233], ["O", "1a", 0.6626, 0.1782, 0.8456], ["O", "1a", 0.7218, 0.6904, 0.6495], ["O", "1a", 0.8116, 0.6293, 0.1434], ["O", "1a", 0.8166, 0.1615, 0.365]], "relaxed_in": "r²SCAN", "starting_structure": "an ordered model of a disordered alloy, made by putting other elements into a structure from the Materials Project or the Crystallography Open Database and relaxing it with the learned potential PET-OMat"}, "values": {"stable_charges": null, "transition_levels": null, "formation_energy_with_fermi_level_at_valence_band_top_eV": null, "formation_energy_with_fermi_level_in_mid_gap_eV": null}, "ground_state": {"method": "r²SCAN", "program": "our DFT code", "energy_above_hull_meV_per_atom": 56, "magnetic_order": "none"}, "notes_on_the_results": {"notes": ["Charges from +2 to 0 were calculated, in a supercell of 96 atoms whose images lie 10.6 Å apart. There, at one mean-value k-point, away from Γ, VASP relaxed nine defect structures with PBEsol, and then, with r²SCAN, the best at each charge that the defect held. A relaxation stops, often at its first step in the second functional, once it is predicted to gain under 4 meV more in the first or 8 meV in the second, and that gain is counted. One that runs out of steps may have up to 50 meV left. The size correction (after Kumagai and Oba) uses a static permittivity of 25 to 32 by axis. Of three sites it is on the one that is lowest at a charge of +2, by 0.30 and 0.75 eV in PBEsol. Its other charges were started only there, and on another site its levels may differ. Of the eight sites that O has, only three were calculated.", "The defect's levels aren't settled, since at a charge of +1 and 0 a run didn't finish or didn't settle.", "The study goes on without counting those runs of the defect, so none of the numbers below is settled. That leaves no calculated state at a charge of 0, though one there may be stable. It may lie far lower, so any formation energy below may be far too high, and any charge beyond those that were calculated is a guess. As the Fermi level rises through the gap, the defect's charge goes from +2 to +1, then 0. (+2/+1) lies 2.75 eV above the valence-band top and 0.91 eV below the conduction-band bottom: its electron traps itself on a single Ce (one with 8 O neighbours). That comes from the closed shell's own orbital, counted from the band edge, which avoids the self-interaction that spreads such a carrier. This level moves with that edge, so HSE06's shift is no part of its depth. (+1/0) isn't settled: at a charge of 0, a state that holds its electron may be missing. It isn't known whether the defect can turn negative.", "At a charge of +2, one O atom nearby moves 2.2 Å, into the empty site (so that the vacancy is then on that atom's site), and then has 3 Hf at 2.08 to 2.35 Å and 1 Ce at 2.46 Å. At a charge of +1 the defect has the trapped electron. 96% of its orbital is on one Ce. The Ce's 8 bonds to O, of 2.17 to 2.67 Å, lengthen by between 0.04 and 0.08 Å.", "Formation energy, not settled: −1.38 eV with the Fermi level in mid-gap (−5.04 eV at the valence-band top and 1.28 eV or less at the conduction-band bottom), under the conditions of growth that favour the defect most, with a chemical potential, counted from the element at 0 K, of −3.13 eV for O, in equilibrium with solid HfO₂ from the Materials Project and solid Ce₂Hf₂O₇ (structure by analogy). Under the conditions that favour it least, it costs 2.03 eV more. Where the energy is below zero, the defect would form until it had moved the Fermi level. These energies put the crystal 56 meV per atom above its competing phases of other formulas, so it is taken as level with them, which narrows the chemical potentials' range or fixes them.", "At a charge of +1 the defect can capture a hole from the valence-band top, which frees 2.75 eV. Its luminescence isn't settled, since its levels aren't, so these numbers are only for information. The atoms then move, by 1.3 amu^½ Å in mass-weighted distance, and give 0.61 eV to phonons, so the emission peaks at 2.14 eV. Of that relaxation, 0.27 eV is the correction for the cell's size, mostly for the ions' polarisation beyond it. The motion and its forces are only those within the cell. By the forces that set off that motion, the phonons' mean energy is 67 meV, and so the Huang–Rhys factor is 9.0. That makes the band 0.48 eV wide at half its height in the cold, and 0.51 eV at 300 K. The two states' parabolas cross 1.9 eV up, which is the classical barrier to capture without light. Any error in HSE06's gap passes into these energies.", "At a charge of +1 and 0 at least one starting structure didn't settle, or rearranged the whole cell, and is left out. Much of the conduction-band bottom lies on Ce, whose 4f levels r²SCAN misplaces, so the defect's levels are less sure than usual.", "At a charge of +2 the vacancy has moved from the site that is named to a neighbouring one, which may be of another kind. Only the nearest neighbours are listed, so longer bonds may be left out."]}, "run_times": {"this_property": ["Our DFT code, r²SCAN single point (12 atoms, 72 k-points): 21 s on 4 vCPUs (AMD EPYC).", "Our DFT code, HSE06 single point with band energies (12 atoms, 72 k-points, bands at 3 k-points): 1.7 min on 16 vCPUs (AMD EPYC).", "Our DFT code, r²SCAN single point with band energies (12 atoms, 128 k-points, bands at 4 k-points): 43 s on 4 vCPUs (AMD EPYC).", "Our DFT code, r²SCAN DFPT Γ-point phonons, permittivity and Born charges with their ground state (12 atoms, 108 k-points, 144-point k-mesh for the field's response in a reduced basis): 17 min on 16 vCPUs (AMD EPYC).", "pydefect, finite-size charge corrections, 9 runs: 2 to 7 s each on 4 vCPUs, summing to 33 s.", "Its runs, timed or not, include those on the perfect crystal, and any on an element, but not those behind its hull of competing phases."]}}